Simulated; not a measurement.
{"series": "Ions by the loss of OtBu from SiHₙ(OtBu), in the gas", "what_changes": "the number of H ligands, n", "about": "These values are gathered from the members' own records, and the series may have further members that aren't given here. A pair of members is compared in the methods that have both. The methods disagree on it if two put it in opposite orders, each by more than any stated margin, and it's otherwise too close to tell if one is within that margin. Signs are counted likewise. A percentage is null where the mean size is within the margin. Agreement between methods doesn't show that they're right.", "quantities": [{"quantity": "the threshold at 0 K of dissociative attachment, with the electron on what is lost, in eV", "methods_and_checks": ["A threshold is the least energy that an electron has to bring for the parts at rest, with no barrier or resonance calculated, and a negative one means that the step gives out energy. Single points in PySCF, in a triple-zeta basis with diffuse functions (quadruple zeta for CCSD(T)), on ωB97X-D3(BJ) structures, with a shared spin–orbit shift and, unless the value is vertical, zero-point energy. A member may never have been made. Each ion has the lowest form that any start reached. Other isomers weren't searched for, and may lie lower. Thresholds of attachment aren't checked against measurements."], "members": [{"member": "e⁻ + Si(OtBu) → Si + OtBu⁻", "ωB97M-V": 2.85, "PBE0-D3(BJ)": 2.81, "r²SCAN-D4": 2.75, "B2GP-PLYP-D3(BJ)": 2.81, "CCSD(T)": 2.74}, {"member": "e⁻ + SiH2(OtBu) → SiH2 + OtBu⁻", "ωB97M-V": 1.86, "PBE0-D3(BJ)": 2.14, "r²SCAN-D4": 2.2, "B2GP-PLYP-D3(BJ)": 2.06, "CCSD(T)": 1.91}, {"member": "e⁻ + SiH3(OtBu) → SiH3 + OtBu⁻", "ωB97M-V": 2.98, "PBE0-D3(BJ)": 2.81, "r²SCAN-D4": 2.69, "B2GP-PLYP-D3(BJ)": 2.94, "CCSD(T)": 2.91}], "agreement": {"margin": 0.05, "all methods": {"on_each_member's_sign": {"agree": 3, "disagree": 0}, "on_each_pair's_order": {"agree": 2, "disagree": 1}}, "PBE0-D3(BJ) against ωB97M-V": {"on_each_member's_sign": {"agree": 3, "disagree": 0}, "on_each_pair's_order": {"agree": 2, "disagree": 0, "too_close_to_tell": 1}, "mean_difference": 0.0233, "mean_absolute_difference_as_percent_of_the_mean_size": 6.4, "mean_absolute_difference_in_changes_between_members_as_percent_of_their_mean_size": 40.2}, "r²SCAN-D4 against ωB97M-V": {"on_each_member's_sign": {"agree": 3, "disagree": 0}, "on_each_pair's_order": {"agree": 2, "disagree": 1}, "mean_difference": -0.0167, "mean_absolute_difference_as_percent_of_the_mean_size": 9.5, "mean_absolute_difference_in_changes_between_members_as_percent_of_their_mean_size": 56.3}, "B2GP-PLYP-D3(BJ) against ωB97M-V": {"on_each_member's_sign": {"agree": 3, "disagree": 0}, "on_each_pair's_order": {"agree": 3, "disagree": 0}, "mean_difference": 0.04, "mean_absolute_difference_as_percent_of_the_mean_size": 3.6, "mean_absolute_difference_in_changes_between_members_as_percent_of_their_mean_size": 21.4}, "CCSD(T) against ωB97M-V": {"on_each_member's_sign": {"agree": 3, "disagree": 0}, "on_each_pair's_order": {"agree": 3, "disagree": 0}, "mean_difference": -0.0433, "mean_absolute_difference_as_percent_of_the_mean_size": 3.0, "mean_absolute_difference_in_changes_between_members_as_percent_of_their_mean_size": 14.3}}}, {"quantity": "the threshold at 0 K of dissociative ionisation, in eV", "methods_and_checks": ["A threshold is the least energy that an electron has to bring for the parts at rest, with no barrier or resonance calculated, and a negative one means that the step gives out energy. Single points in PySCF, in a triple-zeta basis with diffuse functions (quadruple zeta for CCSD(T)), on ωB97X-D3(BJ) structures, with a shared spin–orbit shift and, unless the value is vertical, zero-point energy. A member may never have been made. Each ion has the lowest form that any start reached. Other isomers weren't searched for, and may lie lower. The check that follows covers only the members that are marked as within it. On 16 measured thresholds of dissociative ionisation (of halomethanes, three hydrides and three carbonyls), ωB97M-V is off by a mean of 0.25 eV (2.1%), which passes the limit of 3% that was set beforehand, as do its trends."], "members": [{"member": "e⁻ + Si(OtBu) → Si⁺ + OtBu + 2 e⁻", "ωB97M-V": 12.52, "PBE0-D3(BJ)": 12.67, "r²SCAN-D4": 12.75, "B2GP-PLYP-D3(BJ)": 12.64, "CCSD(T)": 12.74}, {"member": "e⁻ + SiH2(OtBu) → SiH2⁺ + OtBu + 2 e⁻", "ωB97M-V": 12.68, "PBE0-D3(BJ)": 12.74, "r²SCAN-D4": 12.78, "B2GP-PLYP-D3(BJ)": 12.79, "CCSD(T)": 12.9}, {"member": "e⁻ + SiH3(OtBu) → SiH3⁺ + OtBu + 2 e⁻", "ωB97M-V": 12.73, "PBE0-D3(BJ)": 12.69, "r²SCAN-D4": 12.74, "B2GP-PLYP-D3(BJ)": 12.78, "CCSD(T)": 12.89}], "agreement": {"margin": 0.05, "all methods": {"on_each_member's_sign": {"agree": 3, "disagree": 0}, "on_each_pair's_order": {"agree": 0, "disagree": 0, "too_close_to_tell": 3}}, "PBE0-D3(BJ) against ωB97M-V": {"on_each_member's_sign": {"agree": 3, "disagree": 0}, "on_each_pair's_order": {"agree": 1, "disagree": 0, "too_close_to_tell": 2}, "mean_difference": 0.0567, "mean_absolute_difference_as_percent_of_the_mean_size": 0.7, "mean_absolute_difference_in_changes_between_members_as_percent_of_their_mean_size": 90.5}, "r²SCAN-D4 against ωB97M-V": {"on_each_member's_sign": {"agree": 3, "disagree": 0}, "on_each_pair's_order": {"agree": 0, "disagree": 0, "too_close_to_tell": 3}, "mean_difference": 0.113, "mean_absolute_difference_as_percent_of_the_mean_size": 0.9, "mean_absolute_difference_in_changes_between_members_as_percent_of_their_mean_size": 104.8}, "B2GP-PLYP-D3(BJ) against ωB97M-V": {"on_each_member's_sign": {"agree": 3, "disagree": 0}, "on_each_pair's_order": {"agree": 2, "disagree": 0, "too_close_to_tell": 1}, "mean_difference": 0.0933, "mean_absolute_difference_as_percent_of_the_mean_size": 0.7, "mean_absolute_difference_in_changes_between_members_as_percent_of_their_mean_size": 33.3}, "CCSD(T) against ωB97M-V": {"on_each_member's_sign": {"agree": 3, "disagree": 0}, "on_each_pair's_order": {"agree": 2, "disagree": 0, "too_close_to_tell": 1}, "mean_difference": 0.2, "mean_absolute_difference_as_percent_of_the_mean_size": 1.6, "mean_absolute_difference_in_changes_between_members_as_percent_of_their_mean_size": 28.6}}}, {"quantity": "the threshold at 0 K of dissociative attachment, with the electron on what remains, in eV", "methods_and_checks": ["A threshold is the least energy that an electron has to bring for the parts at rest, with no barrier or resonance calculated, and a negative one means that the step gives out energy. Single points in PySCF, in a triple-zeta basis with diffuse functions (quadruple zeta for CCSD(T)), on ωB97X-D3(BJ) structures, with a shared spin–orbit shift and, unless the value is vertical, zero-point energy. A member may never have been made. Each ion has the lowest form that any start reached. Other isomers weren't searched for, and may lie lower. Thresholds of attachment aren't checked against measurements."], "members": [{"member": "e⁻ + Si(OtBu) → Si⁻ + OtBu", "ωB97M-V": 3.34, "PBE0-D3(BJ)": 3.03, "r²SCAN-D4": 2.93, "B2GP-PLYP-D3(BJ)": 3.39, "CCSD(T)": 3.22}, {"member": "e⁻ + SiH2(OtBu) → SiH2⁻ + OtBu", "ωB97M-V": 2.66, "PBE0-D3(BJ)": 2.56, "r²SCAN-D4": 2.53, "B2GP-PLYP-D3(BJ)": 2.86, "CCSD(T)": 2.73}, {"member": "e⁻ + SiH3(OtBu) → SiH3⁻ + OtBu", "ωB97M-V": 3.31, "PBE0-D3(BJ)": 3.15, "r²SCAN-D4": 3.13, "B2GP-PLYP-D3(BJ)": 3.52, "CCSD(T)": 3.42}], "agreement": {"margin": 0.05, "all methods": {"on_each_member's_sign": {"agree": 3, "disagree": 0}, "on_each_pair's_order": {"agree": 2, "disagree": 0, "too_close_to_tell": 1}}, "PBE0-D3(BJ) against ωB97M-V": {"on_each_member's_sign": {"agree": 3, "disagree": 0}, "on_each_pair's_order": {"agree": 2, "disagree": 0, "too_close_to_tell": 1}, "mean_difference": -0.19, "mean_absolute_difference_as_percent_of_the_mean_size": 6.1, "mean_absolute_difference_in_changes_between_members_as_percent_of_their_mean_size": 30.9}, "r²SCAN-D4 against ωB97M-V": {"on_each_member's_sign": {"agree": 3, "disagree": 0}, "on_each_pair's_order": {"agree": 2, "disagree": 0, "too_close_to_tell": 1}, "mean_difference": -0.24, "mean_absolute_difference_as_percent_of_the_mean_size": 7.7, "mean_absolute_difference_in_changes_between_members_as_percent_of_their_mean_size": 41.2}, "B2GP-PLYP-D3(BJ) against ωB97M-V": {"on_each_member's_sign": {"agree": 3, "disagree": 0}, "on_each_pair's_order": {"agree": 2, "disagree": 0, "too_close_to_tell": 1}, "mean_difference": 0.153, "mean_absolute_difference_as_percent_of_the_mean_size": 4.9, "mean_absolute_difference_in_changes_between_members_as_percent_of_their_mean_size": 23.5}, "CCSD(T) against ωB97M-V": {"on_each_member's_sign": {"agree": 3, "disagree": 0}, "on_each_pair's_order": {"agree": 2, "disagree": 0, "too_close_to_tell": 1}, "mean_difference": 0.02, "mean_absolute_difference_as_percent_of_the_mean_size": 3.2, "mean_absolute_difference_in_changes_between_members_as_percent_of_their_mean_size": 33.8}}}]}